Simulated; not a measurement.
{"formula": "ScPt3", "space_group": "Pm-3m", "property": "relaxed structure and ground state", "method": {"name": "MS2", "program": "VASP 6.6.1", "in_general": "The crystal is relaxed with density functional theory in VASP, a plane-wave PAW code, using MS2, a meta-GGA functional, with spin. DFT starts from a learned potential's guess (PET-MAD or PET-OMat) where that lies near the starting structure, and from the starting structure too where the guess goes far. A few collinear magnetic orders are tried wherever a moment survives, and the relaxation keeps the starting symmetry unless such an order lowers it. All this is at 0 K, for perfectly ordered crystals, without zero-point energy, spin–orbit coupling, a Hubbard U or long-range dispersion forces. VASP gives the energies, forces and stresses, and our own optimiser moves the atoms and the cell, with the stress corrected for the finite cutoff. In our tests, runs on one structure settled in states up to 0.17 eV per atom apart, and volumes were up to 8% too small."}, "structure": {"cell": {"a": 3.951}, "sites": [["Sc", "1a", 0, 0, 0], ["Pt", "3c", 0, 0.5, 0.5]], "relaxed_in": "MS2", "starting_structure": "a measured one from the Crystallography Open Database", "before_relaxation": {"space_group": "Pm-3m", "cell": {"a": 3.954}, "sites": [["Sc", "1a", 0, 0, 0], ["Pt", "3c", 0, 0.5, 0.5]]}}, "values": {"volume_Å3_per_atom": 15.42, "density_g_per_cm3": 16.96, "formation_energy_eV_per_atom": -1.064, "band_gap_eV": 0.0, "magnetic_order": "none"}, "measured": ["Measured at an unlisted temperature: a = 3.954 Å (Bronger, Journal of the Less-Common Metals 12, 63, 1967; COD 1523300). The relaxed volume is 0.2% smaller."], "notes_on_the_results": {"notes": ["Relaxed ScPt₃: space group Pm-3m, 4 atoms in the primitive cell, 15.42 Å³ per atom, 16.96 g/cm³", "Neighbours: Sc has 12 Pt at 2.79 Å [cuboctahedron]. Pt has 4 Sc at 2.79 Å and 8 Pt at 2.79 Å [cuboctahedron]. The shortest Sc–Sc distance is 3.95 Å.", "Formation energy: −1.064 eV per atom, from hcp Sc (space group P6_3/mmc, ferromagnetic in MS2, unlike the real metal) and fcc Pt (space group Fm-3m).", "Magnetism: no moments. No lower state came from starting with parallel spins.", "Band gap (MS2): none, so it is a metal. The density of states at the Fermi level, averaged over about 0.1 eV, is 0.71 per eV per atom."]}, "run_times": {"this_calculation": ["VASP, MS2 single point, 3 runs (4 atoms, light settings): from 22 s (500 k-points) to 42 s (500 k-points, spin-polarised) on 4 vCPUs, summing to 96 s.", "The learned potential PET-OMat, finite-difference Hessian to precondition DFT's relaxation, 2 runs (4 atoms): 8 to 10 s each on 4 vCPUs.", "VASP, MS2 relaxation (4 atoms, 500 k-points, 3 steps): 66 s on 4 vCPUs (AMD EPYC).", "VASP, MS2 relaxation (4 atoms, 2,048 k-points, 3 steps): 1.9 min on 16 vCPUs (AMD EPYC).", "VASP, MS2 single point with band energies (4 atoms, 686 k-points, bands at 100 k-points): 1.8 min on 4 vCPUs (AMD EPYC).", "Together these used 49 vCPU-minutes."]}}